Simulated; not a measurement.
{"formula": "GeAsS", "space_group": "Pnna", "property": "point defect", "of": {"defect": "Ge vacancy", "site": ["Ge", "4c", 0.25, 0, 0.2373]}, "method": {"name": "r²SCAN+rVV10 supercell at one k-point, searched from several starting structures in PBEsol, corrected for its size, and set against HSE06's band edges", "program": "VASP 6.6.1, with our DFT code for the band edges and the permittivity, and pydefect 0.10.1 for the correction", "known_error": "This sort of defect wasn't checked systematically, but donors' levels deeper than 0.1 eV were 0.4 eV from measured ones on average, and anion vacancies' 0.6 eV; formation energies were 0.5 eV off for Schottky and Frenkel pairs, nearly all in halides, and a like calculation of neutral oxygen vacancies was 0.8 eV off."}, "notes": ["Charges from +2 to −2 were calculated, in a supercell of 48 atoms whose images lie 10.0 Å apart. There, at one mean-value k-point, away from Γ, VASP relaxed 17 defect structures with PBEsol, and then, with r²SCAN+rVV10, the best at each charge that the defect held. A relaxation stops, often at its first step in the second functional, once it is predicted to gain under 4 meV more in the first or 8 meV in the second, and that gain is counted. One that runs out of steps may have up to 50 meV left. The size correction (after Kumagai and Oba) uses a static permittivity of 6.8 to 12.2 by axis. Of two sites it is on the one that is lowest at a charge of 0, by 0.30 eV in PBEsol. Its other charges were started only there, and on another site its levels may differ.", "Two or more of the vacancy's holes can bond the anions around it in many ways, and the search began from few of those. In our tests on cations' vacancies a wider one lowered some states by over 1 eV, and changed the stable charges of 25 of 38, mostly by adding a positive one low in the gap. So at the charges that hold that many holes the energy may be too high, and a stable charge or a level may be missing or wrong.", "The remaining notes are on the crystal's structure and ground state.", "The gap in r²SCAN+rVV10 is typically 20 to 30% too narrow, by our tests."], "caution": "Some of these results are doubtful; see the notes after them.", "structure": {"cell": {"a": 4.981, "b": 10.004, "c": 11.635}, "sites": [["Ge", "4c", 0.25, 0, 0.2373], ["Ge", "4d", 0.6909, 0.25, 0.25], ["As", "8e", 0.0814, 0.5897, 0.8751], ["S", "8e", 0.0743, 0.651, 0.3811]], "relaxed_in": "r²SCAN+rVV10", "starting_structure": "a guess, made by putting other elements into another crystal's structure, and relaxing or resizing it with learned potentials"}, "values": {"host_band_gap_eV": 2.59, "stable_charges": [2, 0, -1, -2], "further_charges_may_be_stable": true, "transition_levels": [{"charges": "+2/0", "above_valence_band_eV": 0.49, "below_conduction_band_eV": 2.09}, {"charges": "0/-1", "above_valence_band_eV": 0.78, "below_conduction_band_eV": 1.81}, {"charges": "-1/-2", "above_valence_band_eV": 1.83, "below_conduction_band_eV": 0.76}], "formation_energy_with_fermi_level_at_valence_band_top_eV": {"+2": 1.66, "+1": 2.19, "0": 2.65, "-1": 3.43, "-2": 5.26}, "formation_energy_with_fermi_level_in_mid_gap_eV": 2.14, "growth_for_these_energies": {"favours_the_defect": "most", "chemical_potentials_from_elements_at_0_K_eV": {"Ge": -0.33}, "in_equilibrium_with": ["elemental As", "solid GeS₂ from the Materials Project"]}, "opposite_growth": {"chemical_potentials_from_elements_at_0_K_eV": {"Ge": 0.0}, "in_equilibrium_with": ["elemental Ge"], "adds_to_formation_energy_eV": 0.33}, "unpaired_electrons": {"+2": 0, "0": 0, "-1": 1, "-2": 0}, "capture_of_a_carrier": {"charge_before": 0, "captures": "electron", "zero_phonon_line_eV": 1.81, "relaxation_energy_eV": 1.51, "mean_phonon_energy_meV": null, "huang_rhys_factor": null, "classical_barrier_to_nonradiative_capture_eV": null, "emission_peak_if_radiative_eV": null, "emission_width_at_300_K_eV": null}}, "ground_state": {"method": "r²SCAN+rVV10", "program": "our DFT code", "energy_above_hull_meV_per_atom": 0, "magnetic_order": "none"}, "notes_on_the_results": {"notes": ["Aligned by the mean electrostatic potential, HSE06's valence-band top lies 0.24 eV below r²SCAN+rVV10's, and its conduction-band bottom 0.24 eV above r²SCAN+rVV10's, whose gap is 2.11 eV with the supercell's settings. Unless it is said below, a deep level stays put while those edges move, so its depth changes by that edge's shift.", "The level (+2/0) takes more than one electron at once, but there the charge +1 lies 0.03 eV higher, so near that a negative U isn't shown.", "At a charge of 0, one S atom nearby moves 1.0 Å, and then has 1 Ge at 2.30 Å and 1 As at 2.36 Å, while one other S atom moves 0.8 Å. At a charge of −1, with one unpaired electron and 47% of the atoms' spin on one As, one As atom nearby moves 2.3 Å, into the empty site, and then has 2 S at 2.26 Å and 1 As at 2.57 Å. At a charge of +2, one S atom nearby moves 1.5 Å towards the site, and then has 1 S at 2.03 Å and 1 As at 2.38 Å, while one other S atom moves 1.5 Å towards the site. At a charge of −2, one As atom nearby moves 2.1 Å, into the empty site, and then has 2 S at 2.27 to 2.31 Å and 1 As at 2.65 Å.", "At a charge of 0 the defect can capture an electron from the conduction-band bottom, which frees 1.81 eV. The atoms then rearrange, by 21.4 amu^½ Å in mass-weighted distance, and give 1.51 eV to phonons, so the emission peaks at 0.30 eV. Of that relaxation, 0.06 eV is the correction for the cell's size, mostly for the ions' polarisation beyond it. The motion and its forces are only those within the cell. An atom moves by 1.5 Å or more, so that distance is too long if a like site lies nearer. By the forces that set off that motion, the phonons' mean energy is 9 meV, and so the Huang–Rhys factor is 170. That makes the band 0.27 eV wide at half its height in the cold, and 0.66 eV at 300 K. The two states' parabolas cross 0.01 eV up, which is the classical barrier to capture without light. Any error in HSE06's gap passes into these energies. One pair of parabolas doesn't describe so long a move, so the phonons' energy, the Huang–Rhys factor and the barrier can't be trusted. By these energies so much of what the capture frees goes to phonons that it would hardly give light, so its peak and width are only for information. In our tests in GaN, this method's emission peaks were 0.15 to 0.9 eV too low.", "At a charge of −1 and −2 it has in effect become As on Ge's site beside a vacancy of As. No barrier to that change was calculated, so a plain vacancy may persist, with other levels. Only the nearest neighbours are listed, so longer bonds may be left out. HSE06 often makes so wide a gap too narrow, by a few tenths of an eV or, in the widest, by over 2 eV, so levels may lie further from one edge or both than is given, and one just inside the true gap may be missed. The edges' error also passes into the formation energies of charged states, and of those with a shallow or localised carrier."]}, "run_times": {"this_property": ["Our DFT code, r²SCAN single point (24 atoms, 16 k-points): 14 s on 4 vCPUs (AMD EPYC).", "Our DFT code, r²SCAN single point (24 atoms, 72 k-points): 11 s on 16 vCPUs (AMD EPYC).", "Our DFT code, r²SCAN single point with band energies, 3 runs (24 atoms, 16 k-points): from 9 s (bands at 20 k-points) to 19 s (bands at 53 k-points) on 16 vCPUs (AMD EPYC), summing to 42 s.", "Our DFT code, r²SCAN single point with band energies, 2 runs (24 atoms): 21 s (16 k-points, bands at 10 k-points) and 26 s (32 k-points, bands at 4 k-points) on 4 vCPUs (AMD EPYC).", "Our DFT code, HSE06 single point with band energies (24 atoms, 20 k-points, bands at 5 k-points): 3.6 min on 32 vCPUs (AMD EPYC).", "Our DFT code, r²SCAN DFPT Γ-point phonons, permittivity and Born charges with their ground state (24 atoms, 36 k-points, further k-points of its own for the field's response): 3.0 min on 16 vCPUs (AMD EPYC).", "pydefect, finite-size charge corrections, 19 runs: 2 to 3 s each on 4 vCPUs, summing to 39 s.", "Its runs, timed or not, include those on the perfect crystal, and any on an element, but not those behind its hull of competing phases."]}}